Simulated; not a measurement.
{"formula": "Pd9Cu2Te", "space_group": "P4/mmm", "property": "plasma frequency and Fermi velocity", "method": {"name": "r²SCAN", "program": "The DFT code and BoltzTraP2 26.3.1", "known_error": "In our tests on 28 metals, its plasma frequencies missed the measured ones by 13% in the median and were mostly too high, most of all in the magnets Fe and FeSn, at 1.7 and 2.6 times the measured."}, "notes": ["BoltzTraP2 interpolated the bands from 13536 irreducible k-points. The sums over the Fermi surface are at 300 K, without spin–orbit coupling. The plasma frequency is Drude's, unscreened. All electrons are taken to have one mean free path λ, which isn't calculated. Correlations that make electrons heavier are left out.", "These are the figures of the magnetic order that is given, and can change much with that order."], "caution": "The crystal's structure or ground state is in some doubt; see the notes after the results.", "values": {"plasma_frequency_eV": 3.66, "rms_fermi_velocity_1e5_m_per_s": 2.73, "resistivity_times_mean_free_path_1e-16_ohm_m2": 12.1, "lowest_plasma_frequency_eV": 3.55, "highest_plasma_frequency_eV": 3.71, "resistivity_times_mean_free_path_along_best_axis_1e-16_ohm_m2": 12.0, "resistivity_times_mean_free_path_along_worst_axis_1e-16_ohm_m2": 12.4, "spin_polarisation_of_current_percent": 10}, "structure": {"cell": {"a": 3.952, "c": 11.508}, "sites": [["Pd", "1a", 0, 0, 0], ["Pd", "2e", 0, 0.5, 0.5], ["Pd", "2g", 0, 0, 0.3407], ["Pd", "4i", 0, 0.5, 0.1793], ["Cu", "2h", 0.5, 0.5, 0.3416], ["Te", "1c", 0.5, 0.5, 0]], "relaxed_in": "r²SCAN", "starting_structure": "a calculated one from the Alexandria database"}, "ground_state": {"method": "r²SCAN", "program": "dft", "energy_above_hull_meV_per_atom": 50, "magnetic_order": "ferromagnetic", "kind_of_order_is_decided_in_this_method": false}, "notes_on_the_results": {"notes": ["The plasma frequency is 3.71 eV in the ab plane and 3.55 along c, with a root mean square of 3.66.", "The resistivity times λ is 12.0 × 10⁻¹⁶ Ω m² in the ab plane and 12.4 along c, with a harmonic mean of 12.1.", "The mean plasma frequency is 2.71 eV for the majority spin and 2.46 eV for the minority spin, which add in squares. In these sums the two spins have 0.48 and 0.55 states per eV and atom, with root-mean-square velocities of 2.96 and 2.51 × 10⁵ m/s. With one relaxation time, the current's spin polarisation is 10%, in favour of the majority spin.", "The remaining notes are on the crystal's structure and ground state.", "The magnetic order is undecided, since the lowest states are too close to rank with confidence. DFT often gives a metal weak moments that the real one lacks, so this one's may not be real.", "Spin–orbit coupling takes the ground state's largest spin moment from 0.16 to 0.06 μB."]}, "run_times": {"this_property": ["r²SCAN single point with band energies, 67 runs (12 atoms, 486 k-points, spin-polarised): from 23 s (bands at 56 k-points) to 1.9 min (bands at 365 k-points) on 16 vCPUs, summing to 59 min.", "BoltzTraP2, band interpolation and Boltzmann transport, 5 runs (12 atoms, 18 bands): from 7 s (300 irreducible k-points) to 30 s (1,800 irreducible k-points) on 4 vCPUs (AMD EPYC), summing to 66 s.", "BoltzTraP2, band interpolation and Boltzmann transport, 2 runs (12 atoms, 18 bands): 2.2 min (4,908 irreducible k-points) and 18 min (13,536 irreducible k-points) on 32 vCPUs.", "Together these used 27 vCPU-hours."]}}